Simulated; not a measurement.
{"material": "amorphous SiO₂/largely crystalline HfO₂ with an oxide layer of 75% Sn and 25% Lu", "family": "dipole layers between amorphous silica and largely crystalline hafnia", "design": {"dopant": "Lu", "codopant": "Sn", "share": 75}, "added_cations_1e14_per_cm2": {"Lu": 1.81, "Sn": 5.44}, "method": "Learned potentials made this structure. NEP89 quenched the two films, and PET-MAD relaxed them, and then, with every mass set to 25 u, melted the middle of the stack at 5000 K, held it at 3200 K for 4.5 ps, cooled it to 1400 K in 9 ps and then to 100 K, and relaxed it. r²SCAN at 500 eV (PAW, Γ point, dipole correction) then relaxed it for up to 12 steps, towards 0.12 eV/Å. Atoms tagged 0 stayed where the potentials put them, and those tagged 2 moved as one body. The undoped stacks' and crystalline oxides' values were calculated beforehand in the DFT code, with the same PAW files. A threshold shift is the vacuum step of a blank, which is the same stack with a layer of HfO₂, less this stack's.", "check_against_measurements": "This method missed its check: for six elements, differences between mean shifts were 0.32 V off, where 0.25 was allowed and predicting no change gives 0.44. That supports a large change's direction, and not its size. The other quantities are unchecked. No measured shift was compared for Lu. No measured shift was compared for Sn.", "limits": "There is no silicon channel, gate metal or fixed charge, and the layer was put at the interface by hand. The potentials have no explicit long-range electrostatics. PET-MAD's energies favour large dipoles more than r²SCAN's do, so it probably exaggerates differences between layers. The slab's free faces can set its gap. The melt's height is fixed by an assumed volume for each oxide, which the added thickness mostly repeats.", "note": "This is one small glass. Its step scatters from glass to glass by 0.6 to 1.2 V, depending on the layer, so only the mean of many is a prediction. A state's shares are as the DFT code divides it among the atoms, and another division would give other shares.", "zero_of_the_shifts": "The blank only adds HfO₂ to HfO₂, which should shift nothing, yet its vacuum step lies 0.26 ± 0.05 V from that of the stack with no layer, for an unknown cause. So the zero of these shifts is unsure by about that much, and those from the blank were mostly more negative than the measured ones. This layer's mean shift is negative from the blank and positive from the stack with no layer, so the calculation doesn't show which way it moves a threshold.", "threshold_shift_of_all_cells_V": {"mean": -0.09, "standard_error": 0.071, "cells": 122, "mean_from_the_stack_with_no_layer": 0.162}, "r2SCAN": {"vacuum_step_hafnia_less_silica_eV": -0.141, "slab_gap_eV": 2.261, "highest_filled_state_shares": {"Si": 0.0, "O": 0.92, "Hf": 0.01, "Lu": 0.05, "Sn": 0.02}, "lowest_empty_state_shares": {"Si": 0.05, "O": 0.58, "Hf": 0.01, "Lu": 0.01, "Sn": 0.35}, "threshold_shift_V": -1.941, "largest_force_left_eV_per_angstrom": 0.087, "dopants": {"Lu": {"effective_coordination_number": 5.07, "oxygen_bond_angstrom": 2.215, "share_of_its_oxygens_on_Si": 0.5, "share_of_its_oxygens_on_Hf": 0.5}, "Sn": {"effective_coordination_number": 4.59, "oxygen_bond_angstrom": 2.002, "share_of_its_oxygens_on_Si": 0.42, "share_of_its_oxygens_on_Hf": 0.54}}, "Si_O_Si_bridges": 39, "oxygens_on_one_Si": 18, "O_O_bonds": 0}, "structure_from_the_learned_potentials": {"cell_angstrom": [10.5, 10.5, 29.0], "elements": "Si Si Si O O Si O Si O O O O O Si O Si O Si O O O Si O O Si O O O O O Si Si Si O Si Si O Si O O O O Si O Si O O O O O Si Si O O O Si Si O O O Si O O Si O O O O O O O O Hf O O O Hf O O O O O O O O O O O Hf Hf O O O O Hf O Hf Hf Hf Hf Hf O O O O Hf O Hf O Hf Hf O O O O Hf O O Hf O Hf Hf Hf O O Hf Hf O Hf Hf O O O O Hf O O O O O O O O O O O O Lu O O O O O Sn O O Sn O Sn O Sn Sn O Lu O Sn O", "tags": "10000010011110101010001000001111110011000001101000111111111011110110100012221221221222211111122111212121121212221121112221122111221221211122122111111111111111111111111", "positions_angstrom": [[3.806, 5.667, 11.787], [4.351, 6.326, 8.797], [2.448, 8.462, 7.948], [2.838, 4.144, 6.108], [7.627, 9.33, 5.25], [5.653, 1.527, 7.697], [5.006, 0.904, 9.042], [7.677, 0.293, 5.944], [6.146, 0.677, 6.378], [2.986, 5.136, 16.468], [0.638, 5.121, 15.321], [3.87, 6.299, 10.316], [2.872, 0.204, 15.849], [7.079, 5.138, 6.05], [1.415, 8.122, 15.061], [1.261, 4.443, 6.358], [1.247, 3.726, 10.727], [0.442, 7.311, 6.298], [4.902, 9.353, 10.591], [1.574, 8.473, 6.564], [0.241, 3.421, 5.556], [9.214, 2.897, 5.873], [8.286, 4.727, 12.174], [8.537, 1.519, 5.214], [8.112, 7.9, 5.88], [5.745, 7.101, 8.638], [7.882, 7.853, 7.501], [10.353, 6.924, 7.749], [9.418, 4.213, 9.718], [8.668, 10.19, 11.927], [0.213, 7.408, 9.28], [9.264, 1.051, 11.293], [8.149, 4.813, 10.509], [0.72, 6.067, 10.001], [7.291, 6.694, 8.49], [4.309, 4.074, 6.786], [8.048, 3.715, 19.319], [8.53, 8.428, 15.106], [3.362, 9.729, 8.296], [4.557, 2.524, 7.098], [8.149, 4.062, 5.488], [8.451, 0.153, 7.362], [8.473, 1.536, 8.231], [9.616, 8.088, 10.25], [3.99, 10.332, 9.662], [7.405, 5.312, 7.642], [1.415, 8.469, 9.193], [3.285, 7.091, 7.862], [7.002, 2.208, 8.3], [9.685, 7.836, 5.446], [5.149, 9.326, 12.212], [7.32, 3.367, 12.125], [7.826, 6.292, 9.962], [3.683, 3.965, 11.753], [8.36, 2.074, 12.232], [9.0, 1.15, 19.126], [1.706, 0.232, 11.82], [9.003, 1.242, 9.727], [2.738, 0.39, 10.562], [4.376, 4.826, 8.221], [2.002, 4.148, 12.112], [6.912, 3.71, 10.566], [2.53, 0.639, 13.148], [0.501, 4.542, 9.525], [0.984, 4.418, 7.977], [0.363, 1.126, 11.539], [5.398, 0.443, 12.638], [9.368, 2.627, 7.471], [9.3, 8.519, 16.518], [7.318, 6.586, 5.316], [1.026, 5.926, 5.72], [5.529, 4.662, 5.86], [3.17, 10.101, 19.987], [3.89, 6.445, 21.964], [6.377, 1.199, 23.723], [3.89, 9.944, 21.966], [9.46, 4.593, 18.221], [6.419, 6.445, 21.766], [1.172, 6.441, 21.787], [0.083, 4.69, 20.098], [6.376, 4.696, 23.72], [3.577, 1.191, 23.784], [3.233, 2.764, 17.942], [8.816, 8.193, 23.786], [1.131, 4.692, 23.743], [6.377, 8.202, 23.716], [9.146, 2.938, 21.972], [8.626, 10.084, 18.6], [9.112, 7.98, 18.535], [7.507, 0.386, 16.796], [2.536, 8.245, 20.19], [2.573, 7.418, 17.761], [3.884, 2.632, 15.311], [6.418, 9.952, 21.762], [2.428, 6.442, 23.367], [7.673, 1.218, 20.106], [4.039, 4.696, 18.07], [2.751, 9.345, 14.456], [10.264, 1.19, 22.266], [4.238, 1.29, 16.806], [7.669, 9.943, 23.351], [5.393, 4.666, 20.02], [1.173, 9.943, 21.786], [6.406, 9.114, 17.651], [6.133, 1.194, 18.029], [2.428, 2.941, 23.366], [8.085, 6.244, 18.598], [10.261, 4.69, 22.269], [5.172, 8.363, 20.078], [7.669, 6.443, 23.353], [2.428, 9.942, 23.367], [9.146, 9.941, 21.97], [10.38, 7.983, 20.054], [10.283, 1.538, 19.97], [6.421, 2.941, 21.764], [1.485, 3.046, 19.551], [5.186, 6.484, 18.05], [5.704, 5.196, 15.026], [7.669, 2.939, 23.353], [3.576, 8.192, 23.783], [5.008, 4.695, 22.247], [6.429, 6.615, 19.675], [6.543, 9.956, 19.616], [1.174, 2.936, 21.784], [3.892, 2.944, 21.968], [1.484, 6.701, 19.674], [6.395, 2.813, 19.532], [8.628, 4.593, 16.442], [5.007, 8.196, 22.245], [5.009, 1.194, 22.246], [3.884, 10.031, 18.104], [1.132, 8.194, 23.744], [8.815, 4.689, 23.784], [9.323, 7.849, 13.8], [10.262, 8.192, 22.269], [2.614, 4.887, 19.496], [5.01, 0.899, 20.211], [0.153, 6.453, 17.96], [1.133, 1.194, 23.744], [8.819, 1.189, 23.785], [8.801, 1.759, 17.634], [9.146, 6.442, 21.974], [3.575, 4.694, 23.782], [7.238, 7.518, 15.356], [8.137, 10.067, 14.852], [4.311, 8.1, 15.397], [1.157, 9.246, 12.256], [1.77, 3.492, 15.83], [5.771, 3.646, 17.571], [3.818, 8.734, 12.872], [5.714, 0.458, 15.545], [1.859, 3.257, 13.419], [6.367, 8.505, 12.881], [5.699, 7.055, 14.246], [7.655, 8.242, 19.987], [2.257, 1.251, 19.884], [9.8, 8.608, 12.118], [2.241, 5.766, 12.325], [6.901, 3.986, 15.932], [7.598, 2.14, 15.355], [6.879, 0.917, 13.908], [1.441, 6.584, 16.279], [5.034, 6.113, 12.644], [3.935, 2.32, 13.306], [0.599, 3.402, 17.769], [4.476, 8.244, 17.421], [6.185, 2.897, 13.154]]}, "structure_after_r2SCAN": {"cell_angstrom": [10.5, 10.5, 29.0], "elements": "Si Si Si O O Si O Si O O O O O Si O Si O Si O O O Si O O Si O O O O O Si Si Si O Si Si O Si O O O O Si O Si O O O O O Si Si O O O Si Si O O O Si O O Si O O O O O O O O Hf O O O Hf O O O O O O O O O O O Hf Hf O O O O Hf O Hf Hf Hf Hf Hf O O O O Hf O Hf O Hf Hf O O O O Hf O O Hf O Hf Hf Hf O O Hf Hf O Hf Hf O O O O Hf O O O O O O O O O O O O Lu O O O O O Sn O O Sn O Sn O Sn Sn O Lu O Sn O", "tags": "10000010011110101010001000001111110011000001101000111111111011110110100012221221221222211111122111212121121212221121112221122111221221211122122111111111111111111111111", "positions_angstrom": [[3.851, 5.574, 11.755], [4.351, 6.326, 8.797], [2.448, 8.462, 7.948], [2.838, 4.144, 6.108], [7.627, 9.33, 5.25], [5.653, 1.527, 7.697], [5.031, 0.895, 9.036], [7.677, 0.293, 5.944], [6.146, 0.677, 6.378], [3.519, 5.098, 16.245], [1.154, 5.102, 15.132], [3.895, 6.293, 10.321], [3.303, 0.127, 15.826], [7.079, 5.138, 6.05], [1.712, 8.142, 15.034], [1.261, 4.443, 6.358], [1.261, 3.684, 10.676], [0.442, 7.311, 6.298], [5.015, 9.263, 10.473], [1.574, 8.473, 6.564], [0.241, 3.421, 5.556], [9.214, 2.897, 5.873], [8.298, 4.746, 12.156], [8.537, 1.519, 5.214], [8.112, 7.9, 5.88], [5.745, 7.101, 8.638], [7.882, 7.853, 7.501], [10.353, 6.924, 7.749], [9.43, 4.245, 9.694], [8.71, 10.223, 11.85], [0.214, 7.409, 9.269], [9.394, 1.066, 11.246], [8.164, 4.83, 10.496], [0.723, 6.079, 10.011], [7.291, 6.694, 8.49], [4.309, 4.074, 6.786], [8.539, 3.666, 19.033], [8.773, 8.392, 14.959], [3.362, 9.729, 8.296], [4.557, 2.524, 7.098], [8.149, 4.062, 5.488], [8.451, 0.153, 7.362], [8.473, 1.536, 8.231], [9.555, 8.099, 10.142], [4.061, 10.283, 9.649], [7.405, 5.312, 7.642], [1.417, 8.465, 9.182], [3.285, 7.091, 7.862], [7.002, 2.208, 8.3], [9.685, 7.836, 5.446], [5.329, 9.145, 12.083], [7.415, 3.334, 12.075], [7.809, 6.3, 9.963], [3.748, 3.874, 11.606], [8.56, 2.138, 12.16], [9.501, 1.183, 18.926], [1.779, 0.095, 11.796], [9.092, 1.251, 9.685], [2.888, 0.374, 10.615], [4.376, 4.826, 8.221], [2.088, 4.023, 12.044], [6.972, 3.686, 10.528], [2.588, 0.427, 13.159], [0.512, 4.554, 9.525], [0.984, 4.418, 7.977], [0.485, 1.066, 11.51], [5.584, 0.232, 12.587], [9.368, 2.627, 7.471], [9.509, 8.69, 16.362], [7.318, 6.586, 5.316], [1.026, 5.926, 5.72], [5.529, 4.662, 5.86], [3.668, 10.093, 19.835], [4.425, 6.471, 21.774], [6.913, 1.225, 23.533], [4.426, 9.97, 21.776], [9.964, 4.634, 18.058], [6.955, 6.471, 21.577], [1.708, 6.467, 21.598], [0.583, 4.731, 19.899], [6.912, 4.722, 23.531], [4.113, 1.217, 23.594], [3.703, 2.787, 17.76], [9.352, 8.219, 23.597], [1.667, 4.718, 23.554], [6.912, 8.228, 23.527], [9.682, 2.964, 21.782], [9.119, 10.089, 18.493], [9.593, 8.015, 18.397], [8.04, 0.274, 16.612], [3.045, 8.248, 20.003], [3.131, 7.334, 17.613], [4.197, 2.479, 15.084], [6.954, 9.978, 21.573], [2.964, 6.468, 23.177], [8.191, 1.256, 19.927], [4.527, 4.714, 17.896], [3.119, 9.277, 14.453], [10.8, 1.216, 22.077], [4.694, 1.258, 16.693], [8.205, 9.969, 23.161], [5.914, 4.677, 19.815], [1.709, 9.969, 21.596], [6.921, 9.065, 17.509], [6.682, 1.147, 17.846], [2.964, 2.967, 23.177], [8.6, 6.255, 18.44], [10.797, 4.716, 22.079], [5.679, 8.367, 19.883], [8.205, 6.469, 23.164], [2.964, 9.968, 23.178], [9.682, 9.967, 21.78], [10.9, 8.006, 19.868], [10.786, 1.588, 19.762], [6.957, 2.967, 21.574], [1.994, 3.04, 19.371], [5.729, 6.457, 17.833], [6.338, 5.012, 14.69], [8.205, 2.965, 23.163], [4.112, 8.218, 23.593], [5.544, 4.721, 22.058], [6.936, 6.626, 19.494], [7.057, 9.983, 19.449], [1.709, 2.962, 21.595], [4.428, 2.97, 21.778], [1.991, 6.711, 19.488], [6.877, 2.792, 19.348], [9.152, 4.579, 16.254], [5.542, 8.222, 22.055], [5.545, 1.22, 22.057], [4.437, 10.013, 17.969], [1.668, 8.22, 23.554], [9.351, 4.715, 23.595], [9.571, 7.737, 13.69], [10.798, 8.218, 22.079], [3.112, 4.891, 19.315], [5.533, 0.945, 20.02], [0.644, 6.508, 17.749], [1.669, 1.22, 23.554], [9.355, 1.215, 23.596], [9.332, 1.672, 17.382], [9.682, 6.468, 21.785], [4.111, 4.72, 23.592], [7.483, 7.501, 15.238], [8.418, 10.0, 14.576], [4.696, 7.996, 15.264], [1.184, 9.106, 11.973], [2.208, 3.432, 15.694], [6.211, 3.579, 17.361], [3.992, 8.601, 12.761], [6.109, 0.358, 15.452], [2.019, 3.053, 13.298], [6.574, 8.253, 12.611], [6.022, 6.882, 14.094], [8.164, 8.24, 19.833], [2.764, 1.241, 19.65], [9.794, 8.593, 12.006], [2.298, 5.629, 12.308], [7.443, 3.899, 15.812], [7.982, 2.062, 15.131], [7.095, 0.849, 13.776], [1.971, 6.529, 16.123], [5.07, 5.936, 12.653], [4.069, 2.12, 13.093], [1.077, 3.409, 17.601], [5.01, 8.23, 17.272], [6.282, 2.7, 13.004]]}, "run_times": ["melt and quench of 2 cells with the learned potential PET-MAD, 64 runs (167 atoms): 2,305 to 6,877 s each on 4 vCPUs (AMD EPYC, Intel Xeon).", "r²SCAN relaxation, 128 runs (167 atoms): 154 to 1,148 s each on 16 vCPUs (AMD EPYC, Intel Xeon).", "HSE06 single point, 4 runs (167 atoms): 559 to 958 s each on 16 vCPUs (AMD EPYC, Intel Xeon)."]}